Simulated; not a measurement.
{"property": "capture of carriers at a defect's level", "host": "wurtzite ZnO", "formula": "ZnO", "space_group": "P6_3mc", "defect": "Ag on a site of Zn next to a vacancy of O", "symbol": "Ag_Zn–v_O", "level": "(0/-1)", "series": ["Capture at the levels of Ag_Zn–v_O in wurtzite ZnO", "Capture at the (0/-1) level of Ag_Zn in wurtzite ZnO, alone and with a neighbouring defect", "Capture at the (0/-1) level of v_O in wurtzite ZnO, alone and with a neighbouring defect"], "method": "Every value is calculated by DFT, and not measured, in our plane-wave PAW DFT code. Each is under its method's name: the screened hybrid HSE06; DD-r²SCAN, which is r²SCAN with a share of 1/ε∞ = 0.229 of unscreened exact exchange; the middle-range hybrid HISS; or plain r²SCAN, whose gap is too narrow. The cell has 140 sites, on r²SCAN's lattice, with one mean-value k-point and smooth cutoffs centred on 510 eV (HSE06 and HISS) and 540 eV (DD-r²SCAN and r²SCAN). Each charge's start came from a search of many sites, shapes and spins in r²SCAN and HSE06, on an earlier build. HSE06 relaxed those starts. To find two states that a downhill path joins, one charge's structure is then given the other charge and relaxed. Each method relaxed both states at those spins, and followed each along the line through the minima, with closed shells kept unpolarised. Lower electronic states were searched for at both minima's structures, and not at the other points. The points take a looser SCF tolerance than the default, which moved a test's energy by under 0.2 meV. Where the carrier leaves its orbital on the defect, the difference of the two curves is extended as a straight line. Levels have Kumagai and Oba's correction (Phys. Rev. B 89, 195205), and count from that method's own band edges. The ions beyond the cell are added, as a second vibration that a point charge displaces, to the relaxation energies, Huang–Rhys factors, light, barriers and cross-sections. Cross-sections follow Alkauskas, Yan and Van de Walle (Phys. Rev. B 90, 075202), on each method's anharmonic curves. All take HSE06's electron–phonon coupling with the bands within 26 meV of the edge, uncorrected for the cell's charge, and a point charge's Sommerfeld factor at HSE06's harmonic mean mass. That analysis is by our own code. There is no spin–orbit coupling, dispersion term, vibrational entropy or narrowing of the gap by vibrations.", "lab_check": {"result": "This kind missed most of the marks that were set before it was compared with measurements. Only its levels passed. The figures are HSE06's, mostly for Si, Ge and GaN, and no gate oxide or silicon nitride was checked.", "levels": "Passed in HSE06 and DD-r²SCAN, and missed in the other two. 55 of 57 were found, and missed by 0.13 eV on average (10% of the gap), and by up to 0.67. DD-r²SCAN's missed by 0.13, HISS's by 0.18 and r²SCAN's by 0.28. Differences within a host missed by 0.14 eV, which is 90% of their mean size, though those over 0.2 eV had the right sign in 93% of pairs. The only three in oxides (Ga₂O₃ and ZnO) were all about 0.4 eV too shallow (34 to 71% of their depth). HSE06's gaps of GaN and AlN are 8% too narrow, and the other hybrids' 5 to 16% too wide. Oxides' gaps may be further off.", "relaxation_energies": "Missed. 20 were too large by 0.17 eV on average (53% of the measured mean), as an offset and not a factor, and the other hybrids' were larger still. In GaN about 0.07 eV of that comes from how the measured ones are defined. Changes within a host were good to 28%, and those over 0.1 eV had the right sign in 96% of pairs. Ten phonon energies were 37% too low, largely as they leave out the ions beyond the cell.", "light": "Missed. All 16 energies were too low, by 0.45 eV on average (17%; DD-r²SCAN's missed by 12% and HISS's by 11%) and by up to 1.3 in ZnO, though changes over 0.2 eV within a host all had the right sign. Ten widths in GaN were within 11% on average, but their order was unreliable.", "cross_sections": "Missed badly. 30 of 44 got a value. The 16 that release under three times their relaxation energy were off by a median factor of 10, and by up to 10⁵. The other 14 were off by a median factor of about 6,000, and by up to 10¹⁰ or more, nearly all too low, as were all 7 at attractive centres.", "barriers": "Missed. The cross-sections' own had a value for only 11, which missed by 0.02 eV on average, or as much as their size. Of the 16 classical barriers on the curves, 8 were under 0.1 eV, and the rest were 0.12 to 2.3 eV. So a high barrier or a small cross-section here doesn't show that the real capture is slow."}, "known_error": "A random sample, of 69 levels of 25 defects, was repeated in HSE06 in a cell about twice as large, at one k-point. In gaps over 2 eV the levels moved by 0.3% of the gap on average, the relaxation energies by 1.5% of their mean and the barriers by 5% of theirs. In narrower gaps those were 1.3%, 7% and 27%, the last mostly in a few cases. Cross-sections typically moved under twofold, but at worst by over 10⁵ (in Ge). By the later, fuller set of those repeats, about one in nine distances between the minima, and one in seven Huang–Rhys factors, moved by 10% or more. Searching 26 crossings in all coordinates changed their barriers by about 20% of their mean, and lowered 5 by over 0.1 eV. In a small cell, VASP's HSE06 repeated 172 sums of the two relaxation energies to 0.3% of their mean in the wider gaps, and to 0.5% in the narrower. In one more it ended in another electronic state, and was 55% higher. A barrier that rests on an extended curve is rough. Searching 61 defects again, with three times the random moves, found a lower state at 7 of their 183 stable charges (4%).", "definitions": "Q is the mass-weighted distance along the straight line from the higher charge's minimum (x = 0) to the lower's (x = 1). A charge's relaxation energy is its energy at the other's structure above its own minimum. Its phonon energy is from the cell's curvature along Q about that minimum, and its Huang–Rhys factor counts the phonons in its relaxation. A barrier on the curves is the least classical energy at which the two states meet, with the carrier at its band's edge. Tunnelling or a crossing off the line can make a real activation energy far lower, and a repulsive centre's field adds to it. Marcus's is (released − λ)²/4λ, for the mean relaxation energy λ, where the two are within twofold. A capture is inverted if it releases more than the final charge's relaxation energy. Light's energies are vertical ones, between the level and that band's edge. They're given where they lie in the gap and both charges keep the carrier on the defect, and don't show that it glows. A width is at half height, for a Gaussian. It takes one vibration along the line for all those in the cell, and so is narrower than they would give wherever soft and stiff ones both take part. A cross-section is for direct capture by many phonons alone, into one final structure, and is the coefficient over √(3kT/m), with the density-of-states mass. It leaves out capture through excited or hydrogen-like states, other vibrations, Auger capture and light, so a real one can be far larger. The carrier is taken to be in its band, though many oxides trap holes by themselves. A host's atom between the sites, with an empty site beside it, has sometimes just swung aside by about 1 Å, with its bonds whole. A small v is a vacancy.", "notes_with_values_in_HSE06_unless_they_name_another_method": ["Some of these results are doubtful; see the notes after them."], "band_gap_eV": {"HSE06": 2.54, "DD-r²SCAN": 3.35, "HISS": 3.46, "r²SCAN": 1.26}, "level_above_valence_band_eV": {"HSE06": 1.63, "DD-r²SCAN": 2.11, "HISS": 2.23, "r²SCAN": 0.75}, "distance_between_the_minima_u½Å": {"HSE06": 3.55, "DD-r²SCAN": 3.73, "HISS": 3.9, "r²SCAN": 3.11}, "longest_move_of_an_atom_Å": {"HSE06": 0.25, "DD-r²SCAN": 0.27, "HISS": 0.28, "r²SCAN": 0.2}, "part_of_each_relaxation_energy_from_ions_beyond_the_cell_eV": 0.21, "states": [{"charge": 0, "net_spin_μB": 1, "structure_in_HSE06": "One Ag lies 0.64 Å from a 4-fold site of Zn, with 3 O at 2.33 to 2.34 Å and 3 Zn at 2.77 to 2.79 Å. A 4-fold site of O is empty, 1.33 Å from the Ag.", "relaxation_energy_eV": {"HSE06": 0.76, "DD-r²SCAN": 0.82, "HISS": 0.93, "r²SCAN": 0.55}, "phonon_energy_meV": {"HSE06": 18, "DD-r²SCAN": 18, "HISS": 19, "r²SCAN": 17}, "Huang_Rhys_factor": {"HSE06": 34.0, "DD-r²SCAN": 37.0, "HISS": 42.0, "r²SCAN": 23.0}}, {"charge": -1, "net_spin_μB": 0, "structure_in_HSE06": "One Ag lies 0.64 Å from a 4-fold site of Zn, with 3 O at 2.36 Å and 3 Zn at 2.58 to 2.59 Å. A 4-fold site of O is empty, 1.34 Å from the Ag.", "relaxation_energy_eV": {"HSE06": 0.81, "DD-r²SCAN": 0.88, "HISS": 0.98, "r²SCAN": 0.62}, "phonon_energy_meV": {"HSE06": 23, "DD-r²SCAN": 23, "HISS": 23, "r²SCAN": 21}, "Huang_Rhys_factor": {"HSE06": 30.0, "DD-r²SCAN": 33.0, "HISS": 36.0, "r²SCAN": 23.0}}], "electron_capture": {"reaction": "Ag_Zn–v_O(0) + e⁻ → Ag_Zn–v_O(-1)", "centre": "neutral", "energy_released_eV": {"HSE06": 0.91, "DD-r²SCAN": 1.24, "HISS": 1.23, "r²SCAN": 0.51}, "barrier_on_the_curves_eV": {"HSE06": 0.0, "DD-r²SCAN": 0.04, "HISS": 0.02, "r²SCAN": 0.0}, "Marcus's_barrier_eV": {"HSE06": 0.01, "DD-r²SCAN": 0.04, "HISS": 0.02, "r²SCAN": 0.0}, "emitted_light_eV": {"HSE06": 0.1, "DD-r²SCAN": 0.36, "HISS": 0.25}, "absorbed_light_that_frees_the_carrier_eV": {"HSE06": 1.67, "DD-r²SCAN": 2.06, "HISS": 2.16, "r²SCAN": 1.06}, "doubts_on_the_cross_section": "A value over 1.7e-13 cm² passes what s-wave scattering allows at 300 K, so it only shows that the capture is very fast.", "direct_multiphonon_cross_section_at_300_K_cm²": {"HSE06": 2e-13, "DD-r²SCAN": 8.3e-14, "HISS": 1.6e-13, "r²SCAN": 1.3e-13}, "its_range_among_the_hybrids_in_decades": 0.4, "in_HSE06": {"coupling_eV_per_u½Å": 0.11, "coupling_taken_at": "Ag_Zn–v_O(-1)", "Sommerfeld_factor_at_300_K": 1.0, "coefficient_at_300_K_cm³_per_s": 4.7e-06, "cross_section_cm²": {"150 K": 3.1e-13, "450 K": 1.5e-13}, "its_activation_energy_near_300_K_eV": -0.02}}, "hole_capture": {"reaction": "Ag_Zn–v_O(-1) + h⁺ → Ag_Zn–v_O(0)", "centre": "attractive", "energy_released_eV": {"HSE06": 1.63, "DD-r²SCAN": 2.11, "HISS": 2.23, "r²SCAN": 0.75}, "barrier_rests_on_an_extended_curve_in": "HSE06 and r²SCAN", "barrier_on_the_curves_eV": {"r²SCAN": 0.02}, "Marcus's_barrier_eV": {"HSE06": 0.23, "DD-r²SCAN": 0.47, "HISS": 0.43, "r²SCAN": 0.01}, "emitted_light_eV": {"HSE06": 0.88, "DD-r²SCAN": 1.29, "HISS": 1.3, "r²SCAN": 0.2}, "its_width_at_0_K_eV": {"HSE06": 0.37, "DD-r²SCAN": 0.38, "HISS": 0.4}, "absorbed_light_that_frees_the_carrier_eV": {"HSE06": 2.45, "DD-r²SCAN": 2.99, "HISS": 3.21}, "doubts_on_the_cross_section": "An attractive centre often captures much faster through its hydrogen-like states.", "direct_multiphonon_cross_section_at_300_K_cm²": {"HSE06": 5.3e-19, "DD-r²SCAN": 4.6e-22, "HISS": 1.3e-21, "r²SCAN": 7.8e-16}, "its_range_among_the_hybrids_in_decades": 3.1, "in_HSE06": {"coupling_eV_per_u½Å": 0.0015, "coupling_taken_at": "Ag_Zn–v_O(0)", "Sommerfeld_factor_at_300_K": 15.0, "coefficient_at_300_K_cm³_per_s": 4.8e-12, "cross_section_cm²": {"150 K": 1.9e-19, "450 K": 1.6e-18}, "its_activation_energy_near_300_K_eV": 0.06}}, "agreement_between_methods": {"the_level_lies": {"in the gap's upper half": "HSE06, DD-r²SCAN, HISS and r²SCAN"}, "the_lower_barrier_on_the_curves_is": {"the electron's": "HSE06, DD-r²SCAN and HISS", "neither, within 0.05 eV or both too high": "r²SCAN"}, "the_electron's_capture_is": {"inverted": "HSE06, DD-r²SCAN and HISS", "not inverted": "r²SCAN"}, "the_hole's_capture_is": {"inverted": "HSE06, DD-r²SCAN, HISS and r²SCAN"}, "range_of_λ_among_the_hybrids_as_percent_of_its_mean": 20}, "atoms_in_HSE06": {"orbital_that_takes_the_carrier": "By Löwdin's projections at x = 0.5 and one k-point, which can make like atoms differ, it has 22% on Ag1 (mostly s), 11% on Zn1 (mostly s), 11% on Zn2 (mostly s) and 10% on Zn3 (mostly s), and 5% on the half of the atoms that is furthest from the defect.", "bonds_and_near_distances_that_change_most_Å_from_0_to_-1": ["Zn3–Zn1 3.345 → 2.950", "Zn2–Zn3 3.346 → 2.955", "Zn2–Zn1 3.342 → 2.960", "Zn3–Ag1 2.789 → 2.587", "Zn2–Ag1 2.766 → 2.583", "Zn1–Ag1 2.766 → 2.583", "Zn3–O4 1.933 → 2.006", "Zn1–O5 1.939 → 2.007", "Zn2–O6 1.939 → 2.006"], "shortest_distances_between_a_vacancy's_neighbours_Å": ["Zn–Ag 2.77 → 2.58 (3.24 in the perfect crystal)", "Zn–Ag 2.77 → 2.58 (3.24 in the perfect crystal)", "Zn–Ag 2.79 → 2.59 (3.21 in the perfect crystal)", "Zn–Zn 3.34 → 2.95 (3.21 in the perfect crystal)", "Zn–Zn 3.35 → 2.95 (3.21 in the perfect crystal)", "Zn–Zn 3.34 → 2.96 (3.24 in the perfect crystal)"], "columns": "atom | place at x = 0, in Å from the defect's middle | move to x = 1, in Å | moments at x = 0 and 1, in μB | Bader charges likewise", "nearest_atoms": ["Ag1 | -0.55 0.32 0.22 | 0.00 0.00 0.01 | 0.20 0.00 | 0.30 0.18", "Zn1 | 2.19 0.67 0.44 | -0.16 -0.13 -0.08 | 0.13 0.00 | 1.15 1.04", "Zn2 | 0.52 -2.23 0.44 | 0.03 0.20 -0.08 | 0.13 0.00 | 1.15 1.04", "Zn3 | 0.51 -0.30 -2.29 | 0.03 -0.01 0.25 | 0.12 0.00 | 1.16 1.04", "O1 | -1.03 2.54 -0.26 | -0.03 0.02 0.01 | 0.02 0.00 | -1.28 -1.29", "O2 | -2.72 -0.38 -0.26 | -0.03 0.01 0.01 | 0.02 0.00 | -1.28 -1.29", "O3 | -1.04 0.60 2.48 | -0.02 0.01 0.03 | 0.02 0.00 | -1.27 -1.29", "O4 | -1.09 0.63 -2.85 | 0.04 -0.02 0.01 | 0.03 0.00 | -1.29 -1.30", "O5 | 2.17 2.49 -0.23 | 0.01 -0.03 0.02 | 0.03 0.00 | -1.30 -1.31", "O6 | -1.07 -3.12 -0.22 | 0.03 0.01 0.01 | 0.03 0.00 | -1.30 -1.31"]}, "curves_in_HSE06": {"columns": "x | Q in u½Å | the cell's energy in eV above its own minimum, of Ag_Zn–v_O(0) | of Ag_Zn–v_O(-1). Brackets mark a point that the curve leaves out, as one charge's electrons are changing their state there or before it, and a dash one that wasn't obtained.", "points": ["-3.10 | -11.01 | 2.662 | –", "-1.95 | -6.91 | 1.300 | (2.829)", "-1.17 | -4.17 | 0.558 | (1.987)", "-0.53 | -1.87 | 0.124 | 1.210", "0.00 | 0.00 | 0.000 | 0.602", "0.25 | 0.89 | 0.031 | 0.360", "0.50 | 1.78 | 0.129 | 0.169", "0.75 | 2.66 | 0.299 | 0.044", "1.00 | 3.55 | 0.547 | 0.000", "1.44 | 5.12 | 1.200 | 0.167", "1.83 | 6.48 | (2.009) | 0.632", "2.19 | 7.78 | (2.887) | 1.438", "2.54 | 9.03 | – | 2.651"]}, "host_crystal": {"primitive_cell_Å": ["3.2354 0.0000 0.0000", "-1.6177 2.8020 0.0000", "0.0000 0.0000 5.2115"], "supercell_matrix": [[2, 4, -1], [1, -3, -1], [-4, -3, -1]], "nearest_image_Å": 12.4, "means_over_directions_in_r²SCAN": {"optical_permittivity": 4.36, "static_permittivity": 9.08, "mean_longitudinal_optical_phonon_meV": 70}, "masses_of_one_band_and_valley_in_HSE06": {"electron": {"density_of_states": 0.25, "harmonic_mean": 0.25}, "hole": {"density_of_states": 1.7, "harmonic_mean": 0.7}}}, "notes_on_the_results": {"notes_with_values_in_HSE06_unless_they_name_another_method": ["Ag_Zn–v_O(0) is never the lowest charge (a negative U), by at least 0.02 eV: +1 and -1 are equal at 1.66 eV from the valence band's edge."]}, "run_times": ["HSE06 relaxation and search for lower electronic states in our DFT code, 3 runs (139 atoms): 18 to 21 s each on one H100.", "HSE06 in our DFT code: both charges' relaxations, the points of both curves, and the searches for lower electronic states (139 atoms): 141 s on one H100.", "HSE06 relaxation of the perfect supercell, and band edges in the primitive cell, in our DFT code (140 atoms): 13 s on one H200.", "HSE06 electron–phonon couplings with the band edges in our DFT code (139 atoms): 104 s on one H100.", "DD-r²SCAN in our DFT code: both charges' relaxations, the points of both curves, and the searches for lower electronic states (139 atoms): 180 s on one H100.", "DD-r²SCAN relaxation of the perfect supercell, and band edges in the primitive cell, in our DFT code (140 atoms): 17 s on one H200.", "HISS in our DFT code: both charges' relaxations, the points of both curves, and the searches for lower electronic states (139 atoms): 196 s on one H100.", "HISS relaxation of the perfect supercell, and band edges in the primitive cell, in our DFT code (140 atoms): 26 s on one H200.", "r²SCAN in our DFT code: both charges' relaxations, the points of both curves, and the searches for lower electronic states (139 atoms): 604 s on 32 vCPUs (AMD EPYC 9755).", "r²SCAN relaxation of the perfect supercell, and band edges in the primitive cell, in our DFT code (140 atoms): 12 s on 32 vCPUs (AMD EPYC)."]}